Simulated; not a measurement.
{"formula": "La2Ti2O5S2", "space_group": "I4/mmm", "property": "point defect", "of": {"defect": "S vacancy"}, "method": {"name": "DD-RSH-CAM supercell at one k-point, with the atoms held where r²SCAN left them after a search in PBEsol, and corrected for its size", "program": "VASP 6.6.1, with our DFT code for the band gap and the permittivities, and pydefect 0.10.1 for the correction", "known_error": "Seven anion vacancies' levels were 0.2 eV from measured ones on average."}, "notes": ["The remaining notes are on the crystal's structure and ground state.", "The gap in r²SCAN is typically 20 to 30% too narrow, by our tests."], "caution": "Some of these results are doubtful; see the notes after them.", "structure": {"cell": {"a": 3.895, "c": 23.469}, "sites": [["La", "4e", 0, 0, 0.3356], ["Ti", "4e", 0, 0, 0.0763], ["O", "2a", 0, 0, 0], ["O", "8g", 0, 0.5, 0.0942], ["S", "4e", 0, 0, 0.2019]], "relaxed_in": "r²SCAN", "starting_structure": "a calculated one from the Alexandria database"}, "values": {"stable_charges": null, "transition_levels": null}, "ground_state": {"method": "r²SCAN", "program": "our DFT code", "energy_above_hull_meV_per_atom": 6, "magnetic_order": "none"}, "notes_on_the_results": {"notes": ["By its imaginary polar vibration the perfect crystal would distort at 0 K, and these numbers are for the undistorted form.", "Charges from +2 to 0 were calculated, in a supercell of 99 atoms whose images lie 11.7 Å apart. There, at one mean-value k-point, away from Γ, VASP relaxed five defect structures with PBEsol, and then, with r²SCAN, the best at each charge that the defect held. A relaxation stops, often at its first step in the second functional, once it is predicted to gain under 4 meV more in the first or 8 meV in the second, and that gain is counted. One that runs out of steps may have up to 50 meV left. The size correction (after Kumagai and Oba) uses a static permittivity taken as 25 to over 200 by axis. In our DFT code's perturbation theory with r²SCAN a polar vibration is imaginary, at 91i cm⁻¹, so the crystal has no static permittivity of its own, and that vibration is taken as real and very soft.", "VASP then ran DD-RSH-CAM on two of the defect's structures and on the perfect cell, with the atoms held. Those are the states that were stable in r²SCAN or might become so, and the hybrid hasn't tested any other charge. The valence-band top is the perfect cell's highest level, moved by r²SCAN's step from its k-point to the true top, and the gap of 2.8 eV is DD-RSH-CAM's by our DFT code. DD-RSH-CAM's share of exact exchange falls from 100% at short range to 16% at long range, which is the inverse of the crystal's electronic permittivity, and is half way between at 0.4 Å. Where a band edge is made of d levels whose shell isn't full, DD-RSH-CAM's gap can be far too wide: by 1 to 3 eV in the monoxides from MnO to NiO (Liu et al., 2020, J. Phys.: Condens. Matter 32, 015502). In our tests it is 0.7 eV too wide in TiO₂, whose shell is empty, and in LiCoO₂, whose cobalt has no moment, it is 6.5 eV where HSE06 gives 4.2.", "Its levels in DD-RSH-CAM aren't settled, since at a charge of +1 a carrier has a wide orbital, which in so small a cell gains up to 0.2 eV too much by exchange with itself.", "Counting from the valence-band top, the study from r²SCAN's energies, in HSE06's gap of 2.1 eV, has (+2/+1) shallow, under 0.01 eV from the conduction-band bottom by a hydrogen-like model; (+1/0) shallow, under 0.01 eV from the conduction-band bottom by a hydrogen-like model.", "These further numbers aren't settled. By DD-RSH-CAM's own states, at +2 and +1, (+2/+1) lies 0.28 eV below the conduction-band bottom. The energy of so spread an electron depends on the cell. At its one k-point, the perfect crystal's lowest empty level lies 0.14 eV above the conduction-band bottom, and the electron gains up to 0.25 eV by exchange with itself."]}, "run_times": {"this_property": ["Our DFT code, r²SCAN DFPT permittivity and Born charges with their ground state (11 atoms, 128 k-points, further k-points of its own for the field's response): 17 s on 16 vCPUs (AMD EPYC).", "Our DFT code, RPA@r²SCAN dielectric matrix at one q-point with its ground state (11 atoms, 9 k-points, 743 empty bands, 150 eV screening cutoff): 14 s on 16 vCPUs (AMD EPYC).", "Our DFT code, DD-RSH-CAM single point (11 atoms, 147 k-points): 61 s on 16 vCPUs (AMD EPYC).", "Our DFT code, DD-RSH-CAM's screened stand-in single point with band energies (11 atoms, 147 k-points, bands at 2 k-points): 93 s on 16 vCPUs (AMD EPYC).", "Our DFT code, r²SCAN single point (11 atoms, 49 k-points): 7 s on 4 vCPUs (AMD EPYC).", "Our DFT code, HSE06 single point with band energies (11 atoms, 147 k-points, bands at 2 k-points): 83 s on 16 vCPUs (AMD EPYC).", "Our DFT code, r²SCAN single point with band energies (11 atoms, 144 k-points, bands at 4 k-points): 9 s on 4 vCPUs (AMD EPYC).", "Our DFT code, r²SCAN DFPT Γ-point phonons, permittivity and Born charges with their ground state (11 atoms, 128 k-points, further k-points of its own for the field's response): 36 s on 16 vCPUs (AMD EPYC).", "pydefect, finite-size charge corrections, 8 runs: 3 to 6 s each on 4 vCPUs (AMD EPYC), summing to 31 s.", "Its runs, timed or not, include those on the perfect crystal, and the semilocal search for the defect's structures."]}}